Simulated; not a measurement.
{"material": "CuAu(101) on NbC(001) (rock salt structure)", "family": "metal films on conducting carbides and nitrides", "design": {"metal": "CuAu(101)", "substrate": "NbC(001)"}, "interface": "CuAu(101) on NbC(001) (rock salt structure)", "metal_structure": "L1₀", "model": "A clean film on a clean face, at 0 K. It is strained to a common cell with at least six of its atoms to a layer, and never to a smaller one or a multiple of that, even where the two lattices match, so it usually meets the face at many different sites. The work of adhesion is the work to part them, or twice the metal's surface energy if that is less. The contact angle follows from it by the Young–Dupré equation.", "method": "r²SCAN+rVV10 with PAW at 450 eV, in the DFT code. The learned potential PET-MAD searched for the face's reconstruction and the film's placing, and DFT relaxed the lowest that it found, with the ceramic's lower half held and the film's outer layers rigid. There is no dipole correction. Each material's crystal and surface energy, and an insulator's band edges, were calculated once beforehand, and aren't among this design's timed runs.", "check_against_measurements": {"summary": "The work of adhesion was compared with published wetting, mostly read at second hand (Samsonov 1980, Xiao 1996, Nicholas 1998, Frage 2002, and others). Nearly all is of liquid drops, whose works were divided by 0.78, the median ratio of the liquids' measured tensions to the calculated surface energies. Only six pairs on these crystals were scored, too few for a verdict. Changes between Ag, Cu, Co and Ni on TiN were 0.89 J/m² off, against 1.68 for predicting none. The one change of substrate was 2.7 J/m² off, against a single doubtful angle for Co on ZrN, so the least change is supported only for a change of metal. On TiN and TiC, Ag, Cu, Co and Sn came out 0.5 to 1.2 J/m² too high. Pairs that reacted in the laboratory or were disputed were left out, though some are allowed here, such as Co on TiC. The angle was not scored, and the height is unchecked. Those six are all on the rock salt structure. Two that were found later, Cu on Mo₂C and Ag on Ti₂SnC, were missed by 0.1 and 0.2 J/m². The second was calculated to wet fully, so its value is just twice silver's surface energy. The other structures are unchecked, as are films of Sb, Bi and compounds.", "properties": {"work of adhesion": {"bar": "missed, with an error in a change of 1.30 J/m² where at most 0.45 was allowed, on 4 independent changes where 8 were needed", "least_change_taken_as_resolved": "1.5 J/m²"}}}, "warnings": ["The film is perfectly ordered, and none of its elements is let gather at a face. Its contact angle is only formal."], "work_of_adhesion_J_per_m2": 2.1, "work_to_part_J_per_m2": 2.1, "work_to_part_before_sides_relax_J_per_m2": 2.67, "work_to_part_by_PET_MAD_J_per_m2": 1.4, "given_back_as_sides_relax_J_per_m2": {"film": 0.43, "ceramic": 0.14}, "contact_angle_degrees": 61, "metal_surface_energy_J_per_m2": 1.41, "ceramic_surface_energy_mean_of_both_faces_J_per_m2": 1.97, "first_layer_above_highest_ceramic_atom_angstrom": 2.37, "first_layer_to_nearest_ceramic_atom": {"Au–Nb": {"least_angstrom": 2.9, "mean_angstrom": 2.99, "film_atoms": 3, "film_atoms_near_the_least": 3, "near_means_within_angstrom": 0.35}, "Au–C": {"least_angstrom": 2.23, "mean_angstrom": 2.84, "film_atoms": 3, "film_atoms_near_the_least": 1, "near_means_within_angstrom": 0.35}, "Cu–Nb": {"least_angstrom": 2.76, "mean_angstrom": 2.81, "film_atoms": 3, "film_atoms_near_the_least": 3, "near_means_within_angstrom": 0.35}, "Cu–C": {"least_angstrom": 2.0, "mean_angstrom": 2.5, "film_atoms": 3, "film_atoms_near_the_least": 2, "near_means_within_angstrom": 0.35}}, "in_the_top_angstrom_of_a_cell_of_the_bare_face": "1 C and 1 Nb", "area_angstrom2": 40.1, "film_principal_strains": [0.0486, -0.0134], "angle_as_laid_between_film_shortest_in_plane_bond_and_face_shortest_repeat_degrees": 11.3, "k_mesh": [6, 3, 1], "crystals": ["CuAu is indexed in P4/mmm, with a = 2.845 Å, c = 3.533 Å, as DFT relaxed it. It started from the Crystallography Open Database's entry 9004223, which PET-MAD relaxed first."], "structure_relaxed_by_PET_MAD": {"cell_angstrom": [[3.165, 3.165, 0.0], [-6.329, 6.329, 0.0], [0.0, 0.0, 26.882]], "elements": ["Nb", "Nb", "Nb", "Nb", "C", "C", "C", "C", "Nb", "Nb", "Nb", "Nb", "C", "C", "C", "C", "Nb", "Nb", "Nb", "Nb", "C", "C", "C", "C", "Nb", "Nb", "Nb", "Nb", "C", "C", "C", "C", "Cu", "Cu", "Cu", "Au", "Au", "Au", "Cu", "Cu", "Cu", "Au", "Au", "Au", "Cu", "Cu", "Cu", "Au", "Au", "Au", "Cu", "Cu", "Cu", "Au", "Au", "Au"], "positions_angstrom": [[-1.583, 4.746, 5.676], [-1.583, 7.911, 5.676], [1.582, 1.582, 5.676], [1.582, 4.746, 5.676], [-3.165, 6.328, 5.5], [-3.165, 9.492, 5.5], [-0.001, 3.163, 5.5], [-0.001, 6.328, 5.5], [-3.164, 3.164, 7.774], [-3.164, 6.329, 7.774], [0.0, 0.0, 7.774], [-0.0, 3.164, 7.774], [-1.582, 4.747, 7.774], [-4.747, 4.747, 7.774], [1.582, 1.582, 7.774], [-1.582, 1.582, 7.774], [-1.584, 4.751, 9.972], [-4.739, 4.742, 9.984], [1.583, 1.584, 9.974], [-1.585, 1.588, 9.983], [-3.168, 6.333, 10.047], [0.002, -0.001, 10.036], [0.002, 3.163, 10.046], [-3.163, 3.164, 10.043], [-3.165, 3.167, 12.162], [-3.152, 6.319, 12.18], [-6.329, 6.334, 12.147], [-0.015, 3.18, 12.179], [-1.583, 4.746, 12.277], [-1.586, 7.915, 12.316], [-4.746, 7.912, 12.231], [1.584, 4.742, 12.321], [0.021, 6.368, 14.985], [-1.807, 8.177, 14.292], [-4.481, 10.857, 14.303], [0.557, 8.979, 15.028], [-1.586, 11.089, 14.488], [-3.698, 13.24, 15.019], [1.573, 7.92, 17.139], [-0.664, 10.149, 16.985], [-2.53, 12.018, 16.98], [-1.177, 7.454, 16.998], [-3.176, 9.496, 16.366], [-5.22, 11.5, 16.997], [-0.313, 6.04, 19.166], [-2.422, 8.15, 19.166], [-4.532, 10.259, 19.166], [0.214, 8.677, 19.166], [-1.895, 10.787, 19.166], [-4.005, 12.896, 19.166], [0.932, 7.285, 21.382], [-1.178, 9.394, 21.382], [-3.287, 11.504, 21.382], [-1.705, 6.758, 21.382], [-3.815, 8.867, 21.382], [-5.924, 10.977, 21.382]]}, "structure_relaxed_by_DFT": {"cell_angstrom": [[3.165, 3.165, 0.0], [-6.329, 6.329, 0.0], [0.0, 0.0, 26.882]], "elements": ["Nb", "Nb", "Nb", "Nb", "C", "C", "C", "C", "Nb", "Nb", "Nb", "Nb", "C", "C", "C", "C", "Nb", "Nb", "Nb", "Nb", "C", "C", "C", "C", "Nb", "Nb", "Nb", "Nb", "C", "C", "C", "C", "Cu", "Cu", "Cu", "Au", "Au", "Au", "Cu", "Cu", "Cu", "Au", "Au", "Au", "Cu", "Cu", "Cu", "Au", "Au", "Au", "Cu", "Cu", "Cu", "Au", "Au", "Au"], "positions_angstrom": [[-1.583, 4.746, 5.676], [-1.583, 7.911, 5.676], [1.582, 1.582, 5.676], [1.582, 4.746, 5.676], [-3.165, 6.328, 5.5], [-3.165, 9.492, 5.5], [-0.001, 3.163, 5.5], [-0.001, 6.328, 5.5], [-3.164, 3.164, 7.774], [-3.164, 6.329, 7.774], [0.0, 0.0, 7.774], [0.0, 3.164, 7.774], [-1.582, 4.747, 7.774], [-4.747, 4.747, 7.774], [1.582, 1.582, 7.774], [-1.582, 1.582, 7.774], [-1.581, 4.748, 9.965], [-4.738, 4.743, 9.981], [1.582, 1.582, 9.96], [-1.585, 1.589, 9.981], [-3.161, 6.329, 10.042], [0.0, -0.001, 10.048], [-0.0, 3.168, 10.042], [-3.162, 3.165, 10.058], [-3.162, 3.167, 12.179], [-3.149, 6.315, 12.171], [-6.327, 6.331, 12.149], [-0.014, 3.18, 12.171], [-1.58, 4.749, 12.191], [-1.589, 7.92, 12.259], [-4.746, 7.912, 12.205], [1.591, 4.74, 12.258], [0.012, 6.347, 14.935], [-1.792, 8.141, 14.238], [-4.522, 10.871, 14.237], [0.554, 8.956, 14.973], [-1.565, 11.097, 14.431], [-3.708, 13.219, 14.971], [1.617, 7.952, 17.068], [-0.646, 10.178, 16.9], [-2.487, 12.019, 16.899], [-1.179, 7.474, 16.903], [-3.15, 9.514, 16.243], [-5.19, 11.485, 16.902], [-0.352, 5.985, 19.053], [-2.461, 8.094, 19.053], [-4.571, 10.204, 19.053], [0.176, 8.622, 19.053], [-1.934, 10.732, 19.053], [-4.044, 12.841, 19.053], [0.893, 7.23, 21.269], [-1.216, 9.339, 21.269], [-3.326, 11.449, 21.269], [-1.744, 6.702, 21.269], [-3.854, 8.812, 21.269], [-5.963, 10.922, 21.269]]}, "run_times": ["search of a film's placings with PET-MAD (56 atoms): 40 s on 16 vCPUs (Intel Xeon).", "r²SCAN+rVV10 relaxation of a slab, 5 runs (24 to 56 atoms): 56 to 380 s each on 16 vCPUs (AMD EPYC, Intel Xeon)."]}